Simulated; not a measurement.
{"formula": "TaNi5Cu2", "space_group": "I4/mmm", "property": "orbital make-up of the electronic states", "method": {"name": "r²SCAN, with Löwdin's projections of the states", "program": "our DFT code", "known_error": "In our tests on 61 crystals, our DFT code and VASP agreed within 0.05 eV on a centre and 1 point on a share nine times in ten, but another choice of orbitals often changes a share by 10 to 60% of itself, and typically moves a centre by 0.1 eV, or by 0.3 for an early metal's d and 0.7 for a metal's p."}, "notes": ["Our DFT code projects the states on free atoms' orbitals, made orthogonal by Löwdin's method, and our own script averages over energy, so counts and shares are approximate.", "A shell's centre is the mean energy of the middle 80% of its filled states, over all its element's atoms, and its marks are the means around their 10% and 90% points. Its count includes its share of the bonds, so a formally empty shell has one too.", "Energies are from the Fermi level, and states are counted down to −12 eV, or −17 for Ta 5d. A shell may have gaps between its marks, so its centre is a mean and needn't be a level. Weight in a distant band can pull a mark far out, and the centre too.", "Densities of states are of both spins, and are converged to about 5%, except beside narrow peaks and in dips. Those at the Fermi level are averaged over about 0.1 eV, so beside a steep edge they take in its tail.", "The rest of the states lies in shells that aren't named, such as most elements' outer s, or in no orbital, as between the atoms. Most metals' empty p shells aren't projected on, so their neighbours' counts and shares take in part of that weight.", "These states are calculated without spin–orbit coupling, which would split Ta 5d."], "structure": {"cell": {"a": 3.631, "c": 13.91}, "sites": [["Ta", "2a", 0, 0, 0], ["Ni", "2b", 0, 0, 0.5], ["Ni", "8g", 0, 0.5, 0.1272], ["Cu", "4e", 0, 0, 0.2521]], "relaxed_in": "r²SCAN", "starting_structure": "a calculated one from the Alexandria database"}, "values": {"filled_shells": {"Ta 5d": {"electrons_per_atom": 4.1, "centre_eV": -3.56, "lower_mark_eV": -5.3, "upper_mark_eV": -1.2}, "Ni 3d": {"electrons_per_atom": 8.9, "centre_eV": -2.02, "lower_mark_eV": -4.0, "upper_mark_eV": -0.7}, "Cu 3d": {"electrons_per_atom": 9.8, "centre_eV": -2.89, "lower_mark_eV": -4.3, "upper_mark_eV": -1.2}}, "states_at_the_fermi_level_per_eV_per_atom": 0.49, "mean_states_per_eV_per_atom_in_ranges_from_the_fermi_level": {"−1.5 to 0 eV": 1.72, "−0.3 to 0 eV": 0.6, "0 to 0.3 eV": 0.57, "0 to 1.5 eV": 0.48}, "shares_at_the_fermi_level_percent": {"Ni 3d": 58, "Ta 5d": 11, "Cu 3d": 10, "the rest": 21}, "states_at_the_fermi_level_per_eV_per_atom_of_its_element": {"Ta 5d": 0.43, "Ni 3d": 0.45, "Cu 3d": 0.2}}, "ground_state": {"method": "r²SCAN", "program": "our DFT code", "energy_above_hull_meV_per_atom": 22, "magnetic_order": "none"}, "notes_on_the_results": {"notes": ["Within 1.5 eV of the Fermi level the density of states, per eV and atom and averaged over about 0.1 eV, is highest (2.51) at −1.35 eV. Within 1.5 eV of the Fermi level it is lowest (0.22) at +0.75 eV."]}, "run_times": {"this_property": ["Our DFT code, r²SCAN single point with density of states (8 atoms, 10×10×10 k-mesh, 19×19×19 k-mesh for the density of states): 43 s on 16 vCPUs (AMD EPYC)."]}}